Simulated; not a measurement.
{"formula": "AgPtPuO6", "space_group": "P-31c", "property": "Bader charges", "method": {"name": "r²SCAN, with Bader's analysis of the density", "program": "our DFT code", "known_error": "In our tests on over 100 crystals, our DFT code's and VASP's mean charges of an element differed by 0.01 e in the median, and by about 0.3 e at most, in perchlorates, where our DFT code's match a calculation with all the electrons."}, "notes": ["A Bader charge is not an oxidation state: in a salt it's usually smaller, and in an alloy it also counts how the atoms share the space.", "Our own script averages the atoms' charges, and gives any maximum of the density on a bond between two like atoms of a non-metal or metalloid to those atoms.", "The values leave out spin–orbit coupling.", "The remaining notes are on the crystal's structure and ground state.", "A partly filled 5f shell has several states in r²SCAN, and a calculation can end in one that is up to 0.1 eV per atom above the lowest, with another gap and another ranking of the magnetic orders.", "r²SCAN puts the filled 5f levels of plutonium too high and the empty ones too low, so the real gap may be much wider than r²SCAN's, as it was by 1.5 to 2 eV in our tests of three dioxides.", "The ground state's band edges weren't searched for again with spin–orbit coupling, so its gap with that may be too wide. The ground state's two gaps alone don't show whether spin–orbit coupling has inverted the bands.", "r²SCAN can choose the wrong magnetic order, or give one to a crystal that really has none."], "caution": "The crystal's structure or ground state is in some doubt; see the notes after the results.", "structure": {"cell": {"a": 5.261, "c": 10.129}, "sites": [["Ag", "2b", 0, 0, 0], ["Pt", "2c", "1/3", "2/3", 0.25], ["Pu", "2d", "2/3", "1/3", 0.25], ["O", "12i", 0.0036, 0.3554, 0.1415]], "relaxed_in": "r²SCAN", "starting_structure": "a calculated one from the Alexandria database"}, "values": {"mean_charges_e": {"Ag": 0.94, "Pt": 1.63, "Pu": 2.66, "O": -0.87}, "mean_basin_volumes_Å3": {"Ag": 16.7, "Pt": 12.6, "Pu": 13.5, "O": 13.1}}, "ground_state": {"method": "r²SCAN", "program": "our DFT code", "energy_above_hull_meV_per_atom": 120, "magnetic_order": "antiferromagnetic"}, "notes_on_the_results": {"notes": ["The remaining notes are on the crystal's structure and ground state.", "The ground state's moments on plutonium are the spins alone, without the orbital moments that spin–orbit coupling brings. The real moments on plutonium, and their order, may be quite different, or they may vanish."]}, "run_times": {"this_property": ["Our DFT code, r²SCAN single point with Bader charges (36 atoms, 96 k-points, spin-polarised): 92 s on 16 vCPUs (Intel Xeon)."]}}